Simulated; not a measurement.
{"formula": "InGa3N4", "space_group": "Cm", "property": "point defect", "of": {"defect": "V on Ga's site", "site": ["Ga", "2a", 0.4981, 0, 0.5038]}, "method": {"name": "r²SCAN supercell at one k-point, searched from several starting structures in PBEsol, corrected for its size, and set against HSE06's band edges", "program": "VASP 6.6.1, with our DFT code for the band edges and the permittivity, and pydefect 0.10.1 for the correction", "known_error": "Twenty-nine levels of Ti to Cu, nearly all in tetrahedral semiconductors, were 0.2 eV from measured ones on average, but both in gaps of over 3.5 eV were 0.8 too high; formation energies were 0.5 eV off for Schottky and Frenkel pairs, nearly all in halides, and a like calculation of neutral oxygen vacancies was 0.8 eV off."}, "notes": ["Where V has a partly filled d or f shell, its levels are less sure, since r²SCAN misplaces such a shell.", "Only the nearest neighbours are listed, so longer bonds may be left out.", "The remaining notes are on the crystal's structure and ground state.", "The gap in r²SCAN is typically 20 to 30% too narrow, by our tests."], "caution": "Some of these results are doubtful; see the notes after them.", "values": {"host_band_gap_eV": 2.18, "stable_charges": [2, 1, 0], "transition_levels": [{"charges": "+2/+1", "above_valence_band_eV": 1.25, "below_conduction_band_eV": 0.93}, {"charges": "+1/0", "above_valence_band_eV": 1.95, "below_conduction_band_eV": 0.23}], "formation_energy_with_fermi_level_at_valence_band_top_eV": {"+2": -1.93, "+1": -0.68, "0": 1.28}, "formation_energy_with_fermi_level_in_mid_gap_eV": 0.25, "growth_for_these_energies": {"chemical_potentials_from_elements_at_0_K_eV": {"V": -2.51, "Ga": -1.11}, "in_equilibrium_with": ["the phases into which the crystal would decompose, in its place", "elemental In", "solid GaN from the Materials Project", "solid VN from the Materials Project"]}, "unpaired_electrons": {"+2": 0, "+1": 1, "0": 2}, "capture_of_a_carrier": {"charge_before": 1, "captures": "hole", "zero_phonon_line_eV": 1.25, "relaxation_energy_eV": 0.5, "mean_phonon_energy_meV": 80, "huang_rhys_factor": 6.2, "classical_barrier_to_nonradiative_capture_eV": 0.29, "emission_peak_if_radiative_eV": 0.76, "emission_width_at_300_K_eV": 0.49}}, "structure": {"cell": {"a": 12.063, "b": 3.266, "c": 5.681, "beta": 117.8}, "sites": [["In", "2a", 0, 0, 0], ["Ga", "2a", 0.2459, 0, 0.5812], ["Ga", "2a", 0.4981, 0, 0.5038], ["Ga", "2a", 0.7542, 0, 0.0913], ["N", "2a", 0.1994, 0, 0.1997], ["N", "2a", 0.4265, 0, 0.7427], ["N", "2a", 0.6864, 0, 0.6925], ["N", "2a", 0.9374, 0, 0.2919]], "relaxed_in": "r²SCAN", "starting_structure": "an ordered model of a disordered alloy, made by putting other elements into a structure from the Materials Project or the Crystallography Open Database and relaxing it with the learned potential PET-OMat"}, "ground_state": {"method": "r²SCAN", "program": "our DFT code", "energy_above_hull_meV_per_atom": 55, "magnetic_order": "none"}, "notes_on_the_results": {"notes": ["Charges from +2 to −2 were calculated, in a supercell of 72 atoms whose images lie 9.8 Å apart. There, at one mean-value k-point, away from Γ, VASP relaxed 25 defect structures with PBEsol, and then, with r²SCAN, the best at each charge that the defect held. A relaxation stops, often at its first step in the second functional, once it is predicted to gain under 4 meV more in the first or 8 meV in the second, and that gain is counted. One that runs out of steps may have up to 50 meV left. The size correction (after Kumagai and Oba) uses a static permittivity of 10.6 to 11.5 by axis. Of three sites it is on the one that is lowest at a charge of +2, by 0.21 and 0.32 eV in PBEsol. Its other charges were started only there, and on another site its levels may differ.", "Aligned by the mean electrostatic potential, HSE06's valence-band top lies 0.54 eV below r²SCAN's, and its conduction-band bottom 0.25 eV above r²SCAN's, whose gap is 1.39 eV with the supercell's settings. Unless it is said below, a deep level stays put while those edges move, so its depth changes by that edge's shift.", "At a charge of +2, it has 4 N at 1.80 to 1.88 Å, where Ga had 4 N at 1.92 to 2.01 Å. At a charge of +1, with one unpaired electron and 87% of the atoms' spin on one V, it has 4 N at 1.87 to 1.96 Å, where Ga had 4 N at 1.92 to 2.01 Å. At a charge of 0, with two unpaired electrons and 91% of the atoms' spin on one V, it has 4 N at 1.93 to 2.06 Å, where Ga had 4 N at 1.92 to 2.01 Å.", "By these energies the crystal can't form from N₂ at 1000 K and 1 bar (−1.03 eV for N), so, of the growths that its competing phases allow, the one that needs the least of that gas is taken, whether or not it is the best. These energies put the crystal 55 meV per atom above its competing phases of other formulas, so it is taken as level with them, which narrows the chemical potentials' range or fixes them.", "At a charge of +1 the defect can capture a hole from the valence-band top, which frees 1.25 eV. The atoms then move, by 1.0 amu^½ Å in mass-weighted distance, and give 0.50 eV to phonons, so the emission peaks at 0.76 eV. Of that relaxation, 0.15 eV is the correction for the cell's size, mostly for the ions' polarisation beyond it. The motion and its forces are only those within the cell. By the forces that set off that motion, the phonons' mean energy is 80 meV, and so the Huang–Rhys factor is 6.2. That makes the band 0.47 eV wide at half its height in the cold, and 0.49 eV at 300 K. The two states' parabolas cross 0.29 eV up, which is the classical barrier to capture without light. Any error in HSE06's gap passes into these energies. Stiff modes rule the phonons' mean energy, so the Huang–Rhys factor is a lower bound. This isn't the light of a transition within V's own d or f shells, which wasn't calculated. In our tests in GaN, this method's emission peaks were 0.15 to 0.9 eV too low.", "With the Fermi level at the valence-band top, the formation energy is 8.98 eV at a charge of −2. By these runs that charge is never stable, and in a larger cell the defect may not keep it.", "With the Fermi level less than 0.96 eV above the valence-band top its energy is below zero, so it would form until it had pushed the Fermi level back. No growth is in equilibrium with so unstable a crystal. Its own atoms' chemical potentials are on average 0.06 eV higher than those that are used, and one element's may be several times that, which would shift the formation energies, but not the levels."]}, "run_times": {"this_property": ["Our DFT code, r²SCAN single point (8 atoms, 96 k-points): 4 s on 4 vCPUs (AMD EPYC).", "Our DFT code, HSE06 single point with band energies (8 atoms, 225 k-points, bands at 1 k-point): 77 s on 16 vCPUs (AMD EPYC).", "Our DFT code, r²SCAN single point with band energies (8 atoms, 225 k-points, bands at 4 k-points): 9 s on 4 vCPUs (AMD EPYC).", "Our DFT code, r²SCAN DFPT Γ-point phonons, permittivity and Born charges with their ground state (8 atoms, 240 k-points, 1,080-point k-mesh for the density and further k-points of its own for the field's response): 61 s on 16 vCPUs (AMD EPYC).", "pydefect, finite-size charge corrections, 24 runs: 2 to 4 s each on 4 vCPUs, summing to 56 s.", "Its runs, timed or not, include those on the perfect crystal, and any on an element, but not those behind its hull of competing phases."]}}